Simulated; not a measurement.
{"formula": "Zr3Zn2", "space_group": "C2/m", "property": "plasma frequency and Fermi velocity", "method": {"name": "r²SCAN", "program": "The DFT code and BoltzTraP2 26.3.1", "known_error": "In our tests on 28 metals, its plasma frequencies missed the measured ones by 13% in the median and were mostly too high, most of all in the magnets Fe and FeSn, at 1.7 and 2.6 times the measured."}, "notes": ["BoltzTraP2 interpolated the bands from 2448 irreducible k-points. The sums over the Fermi surface are at 300 K, without spin–orbit coupling. The plasma frequency is Drude's, unscreened. All electrons are taken to have one mean free path λ, which isn't calculated. Correlations that make electrons heavier are left out."], "caution": "The crystal's structure or ground state is in some doubt; see the notes after the results.", "structure": {"cell": {"a": 14.211, "b": 4.722, "c": 5.865, "beta": 97.23}, "sites": [["Zr", "4i", 0.0201, 0, 0.2564], ["Zr", "4i", 0.2068, 0, 0.6415], ["Zr", "4i", 0.3947, 0, 0.0378], ["Zn", "4i", 0.2068, 0, 0.1349], ["Zn", "4i", 0.4087, 0, 0.5226]], "relaxed_in": "r²SCAN", "starting_structure": "a calculated one from the Alexandria database"}, "values": {"plasma_frequency_eV": 2.01, "rms_fermi_velocity_1e5_m_per_s": 2.26, "resistivity_times_mean_free_path_1e-16_ohm_m2": 29.4, "lowest_plasma_frequency_eV": 1.79, "highest_plasma_frequency_eV": 2.26, "resistivity_times_mean_free_path_along_best_axis_1e-16_ohm_m2": 24.5, "resistivity_times_mean_free_path_along_worst_axis_1e-16_ohm_m2": 35.9}, "ground_state": {"method": "r²SCAN", "program": "dft", "energy_above_hull_meV_per_atom": 54, "magnetic_order": "none"}, "notes_on_the_results": {"notes": ["The plasma frequency is 2.26 eV at 3° from the normal to the ab plane, 1.95 along b and 1.79 at 3° from a, with a root mean square of 2.01. On their own k-mesh, these sums have 0.59 states per eV and atom at the Fermi level.", "The resistivity times λ is 24.5 × 10⁻¹⁶ Ω m² at 9° from the normal to the ab plane, 29.9 along b and 35.9 at 9° from a, with a harmonic mean of 29.4.", "The remaining notes are on the crystal's structure and ground state.", "Another structure of this formula, one from Alexandria in space group P4/mmm, lies 40 meV per atom below the crystal."]}, "run_times": {"this_property": ["r²SCAN single point with band energies, 8 runs (10 atoms, 240 k-points): from 10 s (bands at 113 k-points) to 55 s (bands at 1,224 k-points) on 16 vCPUs, summing to 3.9 min.", "BoltzTraP2, band interpolation and Boltzmann transport, 4 runs (10 atoms, 7 bands): from 3 s (113 irreducible k-points) to 28 s (2,448 irreducible k-points) on 4 vCPUs (AMD EPYC), summing to 39 s.", "Together these used 65 vCPU-minutes."]}}